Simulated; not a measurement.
{"formula": "SrMgSb2", "space_group": "I4/mmm", "property": "Bader charges", "method": {"name": "r²SCAN+rVV10, with Bader's analysis of the density", "program": "our DFT code", "known_error": "In our tests on over 100 crystals, our DFT code's and VASP's mean charges of an element differed by 0.01 e in the median, and by about 0.3 e at most, in perchlorates, where our DFT code's match a calculation with all the electrons."}, "notes": ["Sites are numbered by element in the order of the structure's list, and are given only where an element's atoms differ by 0.05 e or more.", "A Bader charge is not an oxidation state: in a salt it's usually smaller, and in an alloy it also counts how the atoms share the space.", "Our own script averages the atoms' charges, and gives any maximum of the density on a bond between two like atoms of a non-metal or metalloid to those atoms.", "Electrons between the atoms, as in an electride, count as an atom's unless the density has a maximum there.", "The values leave out spin–orbit coupling."], "caution": "The crystal's structure or ground state is in some doubt; see the notes after the results.", "structure": {"cell": {"a": 4.469, "c": 23.713}, "sites": [["Sr", "4e", 0, 0, 0.1094], ["Mg", "4d", 0, 0.5, 0.25], ["Sb", "4c", 0, 0.5, 0], ["Sb", "4e", 0, 0, 0.3258]], "relaxed_in": "r²SCAN+rVV10", "starting_structure": "a calculated one from the Alexandria database"}, "values": {"mean_charges_e": {"Sr": 1.41, "Mg": 1.54, "Sb": -1.48}, "charges_of_unlike_sites_e": {"Sb1": -0.66, "Sb2": -2.29}, "mean_basin_volumes_Å3": {"Sr": 20.8, "Mg": 7.2, "Sb": 45.2}}, "ground_state": {"method": "r²SCAN+rVV10", "program": "our DFT code", "energy_above_hull_meV_per_atom": 28, "magnetic_order": "none"}, "notes_on_the_results": {"notes": ["The remaining notes are on the crystal's structure and ground state.", "Another structure of this formula, one built by analogy in space group Pnma, lies 7 meV per atom below the crystal."]}, "run_times": {"this_property": ["Our DFT code, r²SCAN+rVV10 single point with Bader charges (8 atoms, 512 k-points): 20 s on 4 vCPUs (AMD EPYC)."]}}